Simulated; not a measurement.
{"material": "SrRh2As2", "space_group": "I4/mmm (139)", "method": "Plane-wave PAW DFT in our DFT code, on a perfect, fully ordered crystal, which may really be disordered, or stable only at another pressure or temperature. The main method, r²SCAN, relaxed it at 0 K within its space group, and searched its primitive cell for a lower electronic or magnetic state. Its Fermi surface is in r²SCAN, PBEsol, LAK (the meta-GGA of Lebeda, Aschebrock and Kümmel), HSE06 and r²SCAN with spin–orbit coupling, all from that structure and any moments, with no further search. Spin–orbit coupling is left out unless it's named. The interpolated bands were cut into sheets at a row of energies, for a thermal mean at 295 K, and Chambers's formula was summed over the electrons' semiclassical orbits on them, without magnetic breakdown. Except in any section on phonons, the scattering isn't calculated. Every state is assumed to have either the same mean free path λ or the same relaxation time, whose size then cancels from the weak-field Hall coefficient. In HSE06 the sheets are the program's coarser ones, since the run with the usual ones failed. The Hall tensors for assumed scattering in HSE06, at 295 K, and any bands' parts of them, come instead from further runs, in which our own code summed the weak-field limit of Chambers's formula over the sheets' triangles, with no orbits. Those sheets were cut at the usual accuracy, though in HSE06 without the program's optional refinement.", "definitions": "The Hall tensor R is that of E = (R B) × J, and is negative for electrons. Its mean is a third of its trace. The Hall density is 1/|eR|, from that mean, and counts the carriers only for a single round pocket. ρλ is the resistivity times an equal path, and its mean is that of the mean conductivity. The Hall mobility is the size of the mean R over the mean resistivity, so in an anisotropic metal it mixes directions. It's left out where the anisotropy is extreme, or puts it above the mobility for every choice of axes. The ballistic conductance is per area of the named plane. x lies along a, y in the plane of a and b, and z at right angles to both.", "tests": "Our tests, as shares of a Hall tensor's largest component (or of 0.5e-10 m³/C, if that is more), for assumed scattering: in the main method, finer meshes and sheets moved about 4,000 metals' tensors at 0 K by a median 0.3%, about one in 100 by over 10%, and the worst by 56%. Our own sum over the triangles stands in for the orbits where the usual sheets failed, where ρλ differs over tenfold between directions, or where the tensors at 0 and 295 K lie very far apart. In PBEsol, VASP with BoltzTraP2 repeated 131 cells of up to 8 atoms within a median 2.5% for equal paths and 5% for equal times, though a tenth were over about 20% off, and the worst 73%. The finer settings moved the mean transverse magnetoresistance at 100 T nm by a median 0.3% of itself and up to 20%, where it's over 0.001%. HSE06's k-mesh is twice as coarse as the others', and neither it nor the phonons' meshes were tested.", "lab_check": "Our Hall coefficients missed their lab check, which was fixed beforehand for equal paths. In 15 nonmagnetic compounds at room temperature, two of them silicides and none an aluminide, the main method's differed from the measured ones by a median 59%, with one sign wrong, and 5 of 14 elements' signs were wrong too. For equal times the compounds' differed by 57%, with no sign wrong. With the phonons' own scattering they differed by 39%, with no sign wrong, in the 14 that gave a value. Most of the measurements are of films or were read off figures, and three doubtful ones were left out. Other studies of three of our worst misses, which we looked for only afterwards, differ from those used by up to tenfold and lie nearer to ours, so these figures may overstate our errors up to twofold.", "series": ["Crystals in I4/mmm with 2 As, 2 Rh and 1 X in the primitive cell: Hall coefficients", "Crystals in I4/mmm with 2 As, 1 Sr and 2 X in the primitive cell: Hall coefficients", "Crystals in I4/mmm with 2 Rh, 1 Sr and 2 X in the primitive cell: Hall coefficients"], "doubts": ["Some of these results are doubtful; see the notes after them."], "with_the_phonons'_scattering": "Its phonons weren't calculated, so its stability is unchecked too.", "Hall_coefficient_at_295_K_for_assumed_scattering_1e-10_m3_C": {"r²SCAN": {"equal_mean_free_paths": {"field along a": 0.336, "field along c": -1.63, "mean": -0.318}, "equal_relaxation_times": {"field along a": 0.82, "field along c": 0.52, "mean": 0.72}}, "PBEsol": {"equal_mean_free_paths": {"field along a": 0.279, "field along c": -1.62, "mean": -0.354}, "equal_relaxation_times": {"field along a": 0.637, "field along c": 0.648, "mean": 0.64}}, "LAK": {"equal_mean_free_paths": {"field along a": 0.156, "field along c": -1.65, "mean": -0.445}, "equal_relaxation_times": {"field along a": 0.769, "field along c": 0.427, "mean": 0.655}}, "HSE06": {"equal_mean_free_paths": {"field along a": 1.74, "field along c": -1.13, "mean": 0.783}, "equal_relaxation_times": {"field along a": 1.74, "field along c": -0.521, "mean": 0.986}}, "r²SCAN with spin–orbit coupling": {"equal_mean_free_paths": {"field along a": 0.662, "field along c": -1.66, "mean": -0.111}, "equal_relaxation_times": {"field along a": 1.18, "field along c": 0.136, "mean": 0.835}}}, "its_mean_for_equal_paths": {"sign": "The methods disagree on its sign.", "range_across_methods_1e-10_m3_C": 1.23, "as_percent_of_their_mean_size": 310.0, "equal_times_give_the_opposite_sign_in": ["r²SCAN", "PBEsol", "LAK", "r²SCAN with spin–orbit coupling"]}, "from_that_mean": {"HSE06": {"sign": "as of holes", "Hall_density_1e22_per_cm3": 7.97, "Hall_density_per_atom": 1.59, "Hall_mobility_for_each_nm_of_path_cm2_V_s": 0.47}}, "by_band_in_r²SCAN_for_equal_paths": {"about": "The bands near the Fermi level, upwards in energy, but for those with next to no part. Two that a screw axis sticks together on a face of the zone count as one.", "bands": [{"percent_of_the_conductivity": 65.3, "part_of_the_mean_Hall_coefficient_1e-10_m3_C": 0.863}, {"percent_of_the_conductivity": 34.7, "part_of_the_mean_Hall_coefficient_1e-10_m3_C": -1.18}]}, "magnetoresistance": {"about": "The rise of the resistivity in a field, in % and to no finer than 0.001, for equal paths. It depends only on the field times the path. A mean is over fields and currents along x, y and z. These values have no lab check.", "transverse_mean": {"r²SCAN": {"100 T nm": 0.89, "1000 T nm": 33.0}, "PBEsol": {"100 T nm": 0.91, "1000 T nm": 32.0}, "LAK": {"100 T nm": 0.9, "1000 T nm": 33.0}, "HSE06": {"100 T nm": 0.63, "1000 T nm": 26.0}, "r²SCAN with spin–orbit coupling": {"100 T nm": 0.74, "1000 T nm": 31.0}}, "longitudinal_mean": {"r²SCAN": {"100 T nm": 0.3, "1000 T nm": 9.9}, "PBEsol": {"100 T nm": 0.3, "1000 T nm": 10.0}, "LAK": {"100 T nm": 0.3, "1000 T nm": 10.0}, "HSE06": {"100 T nm": 0.25, "1000 T nm": 10.0}, "r²SCAN with spin–orbit coupling": {"100 T nm": 0.25, "1000 T nm": 9.5}}, "in_r²SCAN_at_100_T_nm": {"field along x": {"current along x": 0.32, "current along y": 0.58, "current along z": 1.4}, "field along y": {"current along x": 0.58, "current along y": 0.32, "current along z": 1.4}, "field along z": {"current along x": 0.67, "current along y": 0.67, "current along z": 0.25}}}, "Fermi_surface": {"r²SCAN": {"rho_lambda_1e-16_ohm_m2": {"along a": 14.0, "along c": 16.7, "mean": 14.8}, "mean_speed_1e5_m_s": 5.24, "ballistic_conductance_1e15_S_m2": {"(001)": 0.445, "(100)": 0.498, "(110)": 0.528, "(101)": 0.504, "(111)": 0.53}}, "PBEsol": {"rho_lambda_1e-16_ohm_m2": {"along a": 14.5, "along c": 15.3, "mean": 14.7}, "mean_speed_1e5_m_s": 5.1, "ballistic_conductance_1e15_S_m2": {"(001)": 0.474, "(100)": 0.49, "(110)": 0.519, "(101)": 0.501, "(111)": 0.522}}, "LAK": {"rho_lambda_1e-16_ohm_m2": {"along a": 14.1, "along c": 17.0, "mean": 15.0}, "mean_speed_1e5_m_s": 5.33, "ballistic_conductance_1e15_S_m2": {"(001)": 0.439, "(100)": 0.496, "(110)": 0.524, "(101)": 0.502, "(111)": 0.526}}, "HSE06": {"rho_lambda_1e-16_ohm_m2": {"along a": 17.7, "along c": 14.9, "mean": 16.7}, "mean_speed_1e5_m_s": 7.07, "ballistic_conductance_1e15_S_m2": {"(001)": 0.469, "(100)": 0.419, "(110)": 0.425, "(101)": 0.436, "(111)": 0.436}}, "r²SCAN with spin–orbit coupling": {"rho_lambda_1e-16_ohm_m2": {"along a": 14.2, "along c": 16.8, "mean": 15.0}, "mean_speed_1e5_m_s": 5.03, "ballistic_conductance_1e15_S_m2": {"(001)": 0.445, "(100)": 0.494, "(110)": 0.523, "(101)": 0.498, "(111)": 0.523}}}, "at_0_K": {"Hall_coefficient_1e-10_m3_C": {"r²SCAN": {"equal_mean_free_paths": {"field along a": 0.301, "field along c": -1.58, "mean": -0.325}, "equal_relaxation_times": {"field along a": 0.795, "field along c": 0.549, "mean": 0.713}}}, "largest_change_of_a_component_with_finer_meshes_and_sheets_in_r²SCAN": {"equal_mean_free_paths": {"1e-10_m3_C": 0.0, "percent_of_the_largest_component": 0.0}, "equal_relaxation_times": {"1e-10_m3_C": 0.006, "percent_of_the_largest_component": 0.8}}}, "copper_calculated_likewise": {"Hall_coefficient_at_295_K_1e-10_m3_C": {"with_the_phonons'_scattering": {"r²SCAN": -0.399, "PBEsol": -0.389, "RPBE": -0.477}, "equal_mean_free_paths": {"r²SCAN": -0.357, "PBEsol": -0.358, "LAK": -0.35, "HSE06": -0.375}, "equal_relaxation_times": {"r²SCAN": -0.452, "PBEsol": -0.453, "LAK": -0.444, "HSE06": -0.472}}, "transverse_magnetoresistance_at_100_T_nm_percent": {"r²SCAN": 0.027, "PBEsol": 0.027, "LAK": 0.027, "HSE06": 0.028}}, "structure_in_r²SCAN": {"conventional_cell": {"lengths_A": [4.0463, 4.0463, 12.1821], "angles_deg": [90.0, 90.0, 90.0]}, "primitive_vectors_A": [[-2.0232, 2.0232, 6.0911], [2.0232, -2.0232, 6.0911], [2.0232, 2.0232, -6.0911]], "fractional_sites": [["Sr", 0.0, 0.0, 0.0], ["Rh", 0.75, 0.25, 0.5], ["Rh", 0.25, 0.75, 0.5], ["As", 0.363, 0.363, 0.0], ["As", 0.637, 0.637, 0.0]]}, "notes_on_the_results": {"doubts": ["In HSE06 the program warned of a possible lower state, with a gap or unpaired spins, though true metals can get that warning too. None was searched for.", "The mean Hall coefficient's sign depends on the scattering: r²SCAN's for equal paths is the opposite of that for equal times, and so may be wrong.", "In r²SCAN its bands' parts of the mean Hall coefficient for equal paths nearly cancel, so unequal scattering could change even its sign."]}, "run_times": ["r²SCAN relaxation of the crystal, with a search for lower electronic states, in our DFT code (5 atoms): 251 s on 32 vCPUs (AMD EPYC).", "r²SCAN Fermi sheets at 295 K, with their orbits in a magnetic field, in our DFT code (5 atoms): 383 s on 16 vCPUs (Intel Xeon).", "r²SCAN Fermi sheets at 0 K, with their orbits in a magnetic field, in our DFT code, 2 runs (5 atoms): 31 to 113 s each on 16 vCPUs (Intel Xeon).", "PBEsol Fermi sheets at 295 K, with their orbits in a magnetic field, in our DFT code (5 atoms): 158 s on 16 vCPUs (Intel Xeon).", "LAK Fermi sheets at 295 K, with their orbits in a magnetic field, in our DFT code (5 atoms): 283 s on 16 vCPUs (Intel Xeon).", "HSE06 Fermi sheets at 295 K, with their orbits in a magnetic field, in our DFT code, in which at least one calculation stopped for want of memory: 105 s on 16 vCPUs (Intel Xeon).", "HSE06 Fermi sheets at 295 K, with their orbits in a magnetic field, in our DFT code (5 atoms): 95 s on 16 vCPUs (Intel Xeon).", "r²SCAN with spin–orbit coupling Fermi sheets at 295 K, with their orbits in a magnetic field, in our DFT code (5 atoms): 166 s on 16 vCPUs (Intel Xeon).", "HSE06 Fermi sheets at 295 K, for the sum over their triangles, in our DFT code (5 atoms): 63 s on 16 vCPUs (AMD EPYC)."]}